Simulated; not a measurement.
{"film": "amorphous In–Ga–Zn oxide (In:Ga:Zn = 1:2:1)", "defect": "one added F", "series": "Added F atoms in amorphous In–Ga–Zn oxide (In:Ga:Zn = 1:2:1), from site to site", "method": "Plane-wave PAW DFT in our DFT code, at the one k-point (¼, ¼, ¼) and at the film's own fixed lattice. r²SCAN found the structures, with the middle of a smooth cutoff at 330 eV in the searches and then at 540 eV. HSE06, DD-PBE0 and HISS are single points at those structures, at 510 eV. DD-PBE0 has 1/ε∞ = 0.287 of exact exchange, by the film's calculated ε∞, and HISS is a double range-separated hybrid. An even number of electrons was relaxed without spin, and then tested for a lower magnetic state in r²SCAN, but not in the hybrids. \"HSE06, relaxed\" is no single point, but has each structure converged again in HSE06. At each charge DFT relaxed starting structures about the site. Where a first round of those gave a form of the wanted sort, with an even number of electrons, a learned potential proposed more. The lowest form of that sort was taken, which needn't be the lowest in the cell. Where hops were searched, it then settled, step by step, into any lower minimum that it reaches with its charge kept, either over less than 0.2 eV or, if that minimum is no hop away, by a way no higher than its lowest hop. The film wasn't annealed about it. Only the ion F⁻ was searched, between the film's atoms or in the place of an O that it pushes out. The first starts lay within about 3.5 Å of the chosen O, and were followed wherever they relaxed to. A formation energy has the Fermi level at the same method's conduction edge, counts F from ½F₂ at rest, and has Kumagai and Oba's correction for a charge's images. The edges are from a 2×2×2 mesh through Γ. Electrons that spread over more than a quarter of the atoms are the band's, and give no value. Atoms' charges and spins, lengths and harmonic wavenumbers are r²SCAN's, the last with all but the defect's own atoms held. A free energy adds the ideal gases, those atoms' modes and an O₂'s spin states, less the chosen O's three modes for each O of the film that those atoms include or replace, and no other change in the film's vibrations or edges. To see whether the glass itself had relaxed, each of r²SCAN's forms was undone and relaxed, which can miss a gain. A form one hop away wasn't, and may include one. It's the end of a hop that was recorded, and others may end lower. In, Ga and Zn count as bonded to O, F or N within 2.65, 2.35 and 2.5 Å, and to Cl within 0.35 more. Two anions are bonded within 2.1 Å, or 2.3 with Cl. A metal's count of O leaves out an added O₂. Its bond to O is broken or made if it passes that length by 0.15 Å on both sides. Coordinates are in Å from the middle of the defect's anions, or from the O that has most of a lone hole, as are a form's distances to the chosen site and to other forms. The film's change leaves out any atom that is added or taken out, with its bonds.", "film's_making": "The film is modelled by 8 cubic, periodic and stoichiometric cells of 171 atoms, with no surface and no hydrogen of their own. A learned potential cooled each from a melt, at 10 K/ps from 1,900 to 700 K, at no pressure. r²SCAN relaxed the cells to zero pressure, though a cube keeps a shear stress of about 1 GPa, and aged them: it put a vacancy (neutral, and +2) or a proton at each O, or a hydride beside each metal atom, relaxed, undid that and relaxed again, and kept any form that was over 0.04 eV lower with no O–O or metal–metal bond. A wider search can still find lower ones. A sputtered or ALD film isn't made so, and its structure may differ.", "known_errors": "At 30 sites of ten such defects in three compositions, r²SCAN's search was repeated with up to twice the starts and other random shakes. Of their 55 forms, 51 kept their energy within 0.05 eV. The other four differed by 0.3 to 0.5 eV (20 to 35% of r²SCAN's mean gap), two each way, so a search can miss a lower form. In cells four times as large, relaxed again in r²SCAN at the lower cutoff and with no new search, 55 formation energies moved by 0.13 eV, and 39 levels by 0.12 (root mean squares; both about 9% of that gap). Those of charged added O, of two holes and of two trapped electrons moved by up to 0.5. At the same structures, 16 r²SCAN levels differed in VASP by 0.04 eV, and 47 formation energies by 0.08 (root mean squares; 3 and 6% of that gap).", "lab_check": "No energy or level of this defect in an amorphous film was compared with a measurement, so those and their trends with composition are unchecked. In crystals, the enthalpies of making ZnF₂ and GaF₃ from their metals' oxides and F₂, with O₂ given off, were compared with measured ones, at 298 K and with r²SCAN's harmonic modes. HSE06's were 2.5% off (0.05 eV for each F; a root mean square), within our bar of 0.2 eV, r²SCAN's and DD-PBE0's 3%, and HISS's 6%. HSE06's gap of amorphous InGaZnO₄ is 21% under measured ones, and DD-PBE0's and HISS's are 8 to 9% over.", "cell": {"atoms": "In18 Ga36 Zn18 O99", "side_Å": 12.97, "film's_density_g/cm³": 5.66}, "site": "cell 4, site 139, an O that was chosen at random, apart from its cell's others", "cell's_gap_eV": {"r²SCAN": 1.41, "HSE06": 2.56, "DD-PBE0": 3.64, "HISS": 3.5, "HSE06, relaxed": 2.61}, "calculated_static_permittivity_in_the_correction": 12.2, "charges": [{"charge": "−1", "starting_structures": "45", "it_is": "a fluoride ion", "its_anions": [{"atom": "F", "its_metals_(and_how_many_O_each_has)": "Zn at 2.05 Å (3 O), Zn at 2.14 Å (4 O), In at 2.38 Å (5 O)", "Bader_charge_e": -0.8}], "from_the_chosen_site_Å": 2.81, "film's_change": {"furthest_move": "Zn by 0.71 Å", "move_over_0.5_Å": "1 Zn and 1 In", "bonds_broken": "1 In–O, 1 Ga–O and 1 Zn–O", "bonds_made": "1 In–O"}, "atoms_within_3.5_Å_xyz": "F 0.00 0.00 0.00; Zn 0.96 1.34 -1.22; Zn 0.89 -1.71 -0.95; In -2.19 -0.84 -0.36; O 1.67 -0.29 -2.02; O -2.22 -0.26 1.63; O -1.00 -2.15 -1.47; O -2.27 0.86 -1.52; O -0.93 2.50 1.06; O 0.80 -2.83 0.74; Ga -1.59 1.42 2.33; O -0.19 2.85 -1.57; O 1.80 -0.86 2.81", "its_own_atoms'_wavenumbers_cm⁻¹": [320, 266, 197], "formation_energy_eV": {"r²SCAN": -3.23, "HSE06": -3.24, "DD-PBE0": -3.75, "HISS": -3.91, "HSE06, relaxed": -3.28}, "of_which_the_images'_correction_in_r²SCAN_eV": 0.1, "to_add_for_a_free_energy_eV": {"against": "1 bar of F₂", "100 °C": 0.32}}], "note_on_the_runs": "A run of rough relaxations has up to four, with the time of all and the steps of the longest.", "run_times": ["rough r²SCAN relaxations of a search, in our DFT code, 13 runs (171 to 172 atoms): 172 to 2,536 s each on 4 vCPUs (AMD EPYC, Intel Xeon).", "relaxations with a learned potential, and not DFT (172 atoms): 7 s on one shared H100.", "r²SCAN relaxation and single point, in our DFT code (172 atoms): 670 s on 8 vCPUs (Intel Xeon).", "single points in HSE06, DD-PBE0, HISS, with the search for lower states, in our DFT code (172 atoms): 71 s on one H100.", "HSE06 relaxation and single point, in our DFT code (172 atoms): 31 s on one H100.", "r²SCAN force constants by finite differences, in our DFT code, 2 runs (171 to 172 atoms): 217 to 275 s each on 8 vCPUs (AMD EPYC, Intel Xeon).", "the molecule F₂ in each method, with its modes, in our DFT code (2 atoms): 127 s on 8 vCPUs (AMD EPYC).", "rough r²SCAN relaxations of a search, in our DFT code (171 atoms): 12 s on one H200.", "r²SCAN relaxation and single point, in our DFT code (171 atoms): 13 s on one H200.", "single points in HSE06, DD-PBE0, HISS, with the search for lower states, in our DFT code (171 atoms): 73 s on one H200.", "HSE06 relaxation and single point, in our DFT code (171 atoms): 22 s on one H200.", "single points in r²SCAN, HSE06, DD-PBE0, HISS, with the search for lower states, in our DFT code (171 atoms): 143 s on one H200.", "single points in HSE06, with the search for lower states, in our DFT code (171 atoms): 35 s on one H200."]}